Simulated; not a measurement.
{"formula": "SrNiCu3", "space_group": "Cmcm", "property": "electric field gradients and quadrupole couplings", "method": {"name": "r²SCAN", "program": "our DFT code", "known_error": "In our tests on 74 crystals, 83 quadrupole couplings of various elements lay typically 10% from the measured ones, and within 25% four times in five, though small ones can be far off."}, "notes": ["The gradients are for atoms at rest. Vzz is the tensor's principal value of largest size. A coupling is the size of eQVzz/h, for the isotope's tabulated quadrupole moment Q (Stone, IAEA, INDC(NDS)-0833, 2021). A site's number counts its element's sites in the structure's order.", "The gradient at Ni is less sure than the known error says. In our repeats of gradients over 0.3 × 10²¹ V/m² that passed our other checks, our DFT code's and VASP's sizes differed by over a quarter at 17 of 48 sites of Ni and 12 of 44 of Ir, against 4% of all others."], "caution": "Some of these results are doubtful; see the notes after them.", "values": {"sites": {"Sr": {"Vzz_1e21_V_per_m2": -7.0, "asymmetry": 0.41, "isotope": "87Sr", "quadrupole_coupling_size_MHz": 51.6, "highest_NQR_line_MHz": 8.49}, "Ni": {"Vzz_1e21_V_per_m2": -0.87, "asymmetry": 0.34, "isotope": "61Ni", "quadrupole_coupling_size_MHz": 3.41, "highest_NQR_line_MHz": 1.74}, "Cu1": {"Vzz_1e21_V_per_m2": 2.88, "asymmetry": 0.18, "Vzz_axis": "along a", "isotope": "63Cu", "quadrupole_coupling_size_MHz": 15.3, "highest_NQR_line_MHz": 7.71}, "Cu2": {"Vzz_1e21_V_per_m2": -3.62, "asymmetry": 0.87, "Vzz_axis": "towards a neighbouring Cu", "isotope": "63Cu", "quadrupole_coupling_size_MHz": 19.3, "highest_NQR_line_MHz": 10.8}}}, "structure": {"cell": {"a": 5.848, "b": 11.502, "c": 4.774}, "sites": [["Sr", "4c", 0, 0.3973, 0.25], ["Ni", "4a", 0, 0, 0], ["Cu", "4c", 0, 0.8091, 0.25], ["Cu", "8g", 0.204, 0.1559, 0.25]], "relaxed_in": "r²SCAN", "starting_structure": "a calculated one from the Alexandria database"}, "ground_state": {"method": "r²SCAN", "program": "our DFT code", "energy_above_hull_meV_per_atom": 97, "magnetic_order": "none"}, "notes_on_the_results": {"notes": ["By Löwdin's projections, Cu1's d orbitals hold 9.77 electrons, and dxy + dx²−y² − (dxz + dyz)/2 − dz² is −0.01, with z along the axis of Vzz; Cu2's d orbitals hold 9.77 electrons, and dxy + dx²−y² − (dxz + dyz)/2 − dz² is +0.02, with z along the axis of Vzz. These counts move charge from anions to cations, so they compare only between sites with like neighbours, and to about 0.03 electron. A positive imbalance makes Vzz more positive, but uneven p orbitals, which aren't counted, often outweigh it.", "At Sr and Ni, a coarser mesh of k-points may change the gradient by up to a quarter, or by 0.04 × 10²¹ V/m² where it is small.", "Where the asymmetry is near 1, Vzz's sign and axis say little."]}, "run_times": {"this_property": ["Our DFT code, r²SCAN single point with electric field gradients, 2 runs (10 atoms): 14 s (1,152 k-points) and 31 s (2,400 k-points) on 16 vCPUs (AMD EPYC).", "Our DFT code, r²SCAN single point (10 atoms, 504 k-points): 73 s on 4 vCPUs (Intel Xeon).", "Together these used 17 vCPU-minutes."]}}